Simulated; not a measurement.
{"series": "A molecule breaks one of a surface atom's bonds (the etchant: HCl; the proton's relay: none; the atom's end groups: (OH)₂; the atom's bonds to the solid: 2; the kind of bond: one to the solid)", "what_changes": "the surface and its site", "about": "These values are gathered from the members' own records, and the series may have further members that aren't given here. A pair of members is compared in the methods that have both. The methods disagree on it if two put it in opposite orders, each by more than any stated margin, and it's otherwise too close to tell if one is within that margin. Signs are counted likewise. A percentage is null where the mean size is within the margin. Agreement between methods doesn't show that they're right.", "quantities": [{"quantity": "the barrier from the lowest earlier minimum on the surface to the saddle, in eV", "methods_and_checks": ["Plane-wave PAW DFT on slabs in the DFT code, with no zero-point terms. A learned potential proposed the structures, r²SCAN+rVV10 converged them, and any other method is a single point on those. Where 17 saddles from the same search were set against experiments, mostly for small molecules on silicon and metals, r²SCAN+rVV10's energy from the gas was off by 0.38 eV on average (70% of their mean size), and too low in 16. Against seven measured activation energies of eliminations from silanes, halodisilanes and germanes in the gas, r²SCAN+rVV10 with zero-point terms was off by 0.18 eV on average (8%), and missed our mark on the changes between like reactions (0.28 eV off, or about 100% of their mean size). On those molecules ωB97M-V (7%) and CCSD(T) (5%) met our marks. The highest step of one atom's removal didn't predict the measured activation energies of eight whole etches of Si and SiO₂, and missed our mark. Three of those, all by halogens or their atoms, had a stage for which no path to a stable product was found, and the other five were off by 0.8 eV on average (about 80%). RPBE has no dispersion term, so can put a state that dispersion binds, as it does a large adsorbed molecule, far too high. The methods' agreement is therefore also counted without it. A value “on a cluster” is a hybrid's on the slab, corrected to the named method on a cluster that is cut from it, and so isn't independent of that hybrid's."], "members": [{"member": "amorphous SiO₂ with 4.1 OH per nm²; site 2; (*O)₂Si(OH)₂; bond to *O (a back bond)", "note": "Its own record lists a doubt.", "r²SCAN+rVV10": 1.65, "CCSD(T) on a cluster": 1.75, "HSE06-D3(BJ)": 1.68, "rev-vdW-DF2": 1.57, "RPBE": 1.66, "ωB97M-V": 1.6}, {"member": "α-quartz SiO₂(0001) with 9.7 geminal silanols per nm²; site 1; (*O)₂Si(OH)₂; bond to *O (a back bond)", "r²SCAN+rVV10": 1.71, "CCSD(T) on a cluster": 1.85, "HSE06-D3(BJ)": 1.75, "rev-vdW-DF2": 1.72, "RPBE": 1.96, "ωB97M-V": 1.72}], "agreement": {"margin": 0.03, "all methods but CCSD(T) on a cluster and RPBE": {"on_each_member's_sign": {"agree": 2, "disagree": 0}, "on_each_pair's_order": {"agree": 1, "disagree": 0}}, "all methods": {"on_each_member's_sign": {"agree": 2, "disagree": 0}, "on_each_pair's_order": {"agree": 1, "disagree": 0}}, "HSE06-D3(BJ) against r²SCAN+rVV10": {"on_each_member's_sign": {"agree": 2, "disagree": 0}, "on_each_pair's_order": {"agree": 1, "disagree": 0}, "mean_difference": 0.035, "mean_absolute_difference_as_percent_of_the_mean_size": 2.1, "mean_absolute_difference_in_changes_between_members_as_percent_of_their_mean_size": 16.7}, "rev-vdW-DF2 against r²SCAN+rVV10": {"on_each_member's_sign": {"agree": 2, "disagree": 0}, "on_each_pair's_order": {"agree": 1, "disagree": 0}, "mean_difference": -0.035, "mean_absolute_difference_as_percent_of_the_mean_size": 2.7, "mean_absolute_difference_in_changes_between_members_as_percent_of_their_mean_size": 150.0}, "ωB97M-V against r²SCAN+rVV10": {"on_each_member's_sign": {"agree": 2, "disagree": 0}, "on_each_pair's_order": {"agree": 1, "disagree": 0}, "mean_difference": -0.02, "mean_absolute_difference_as_percent_of_the_mean_size": 1.8, "mean_absolute_difference_in_changes_between_members_as_percent_of_their_mean_size": 100.0}, "CCSD(T) on a cluster against r²SCAN+rVV10": {"on_each_member's_sign": {"agree": 2, "disagree": 0}, "on_each_pair's_order": {"agree": 1, "disagree": 0}, "mean_difference": 0.12, "mean_absolute_difference_as_percent_of_the_mean_size": 7.1, "mean_absolute_difference_in_changes_between_members_as_percent_of_their_mean_size": 66.7}, "RPBE against r²SCAN+rVV10": {"on_each_member's_sign": {"agree": 2, "disagree": 0}, "on_each_pair's_order": {"agree": 1, "disagree": 0}, "mean_difference": 0.13, "mean_absolute_difference_as_percent_of_the_mean_size": 7.7, "mean_absolute_difference_in_changes_between_members_as_percent_of_their_mean_size": 400.0}}}, {"quantity": "the largest rise on the whole way from the reactants to the products, any desorption included, in eV", "methods_and_checks": ["Plane-wave PAW DFT on slabs in the DFT code, with no zero-point terms. A learned potential proposed the structures, r²SCAN+rVV10 converged them, and any other method is a single point on those. Where 17 saddles from the same search were set against experiments, mostly for small molecules on silicon and metals, r²SCAN+rVV10's energy from the gas was off by 0.38 eV on average (70% of their mean size), and too low in 16. Against seven measured activation energies of eliminations from silanes, halodisilanes and germanes in the gas, r²SCAN+rVV10 with zero-point terms was off by 0.18 eV on average (8%), and missed our mark on the changes between like reactions (0.28 eV off, or about 100% of their mean size). On those molecules ωB97M-V (7%) and CCSD(T) (5%) met our marks. The highest step of one atom's removal didn't predict the measured activation energies of eight whole etches of Si and SiO₂, and missed our mark. Three of those, all by halogens or their atoms, had a stage for which no path to a stable product was found, and the other five were off by 0.8 eV on average (about 80%). RPBE has no dispersion term, so can put a state that dispersion binds, as it does a large adsorbed molecule, far too high. The methods' agreement is therefore also counted without it. A value “on a cluster” is a hybrid's on the slab, corrected to the named method on a cluster that is cut from it, and so isn't independent of that hybrid's."], "members": [{"member": "amorphous SiO₂ with 4.1 OH per nm²; site 2; (*O)₂Si(OH)₂; bond to *O (a back bond)", "note": "Its own record lists a doubt.", "r²SCAN+rVV10": 1.65, "CCSD(T) on a cluster": 1.75, "HSE06-D3(BJ)": 1.68, "rev-vdW-DF2": 1.57, "RPBE": 1.66, "ωB97M-V": 1.6}, {"member": "α-quartz SiO₂(0001) with 9.7 geminal silanols per nm²; site 1; (*O)₂Si(OH)₂; bond to *O (a back bond)", "r²SCAN+rVV10": 1.71, "CCSD(T) on a cluster": 1.85, "HSE06-D3(BJ)": 1.75, "rev-vdW-DF2": 1.72, "RPBE": 2.03, "ωB97M-V": 1.72}], "agreement": {"margin": 0.03, "all methods but CCSD(T) on a cluster and RPBE": {"on_each_member's_sign": {"agree": 2, "disagree": 0}, "on_each_pair's_order": {"agree": 1, "disagree": 0}}, "all methods": {"on_each_member's_sign": {"agree": 2, "disagree": 0}, "on_each_pair's_order": {"agree": 1, "disagree": 0}}, "HSE06-D3(BJ) against r²SCAN+rVV10": {"on_each_member's_sign": {"agree": 2, "disagree": 0}, "on_each_pair's_order": {"agree": 1, "disagree": 0}, "mean_difference": 0.035, "mean_absolute_difference_as_percent_of_the_mean_size": 2.1, "mean_absolute_difference_in_changes_between_members_as_percent_of_their_mean_size": 16.7}, "rev-vdW-DF2 against r²SCAN+rVV10": {"on_each_member's_sign": {"agree": 2, "disagree": 0}, "on_each_pair's_order": {"agree": 1, "disagree": 0}, "mean_difference": -0.035, "mean_absolute_difference_as_percent_of_the_mean_size": 2.7, "mean_absolute_difference_in_changes_between_members_as_percent_of_their_mean_size": 150.0}, "ωB97M-V against r²SCAN+rVV10": {"on_each_member's_sign": {"agree": 2, "disagree": 0}, "on_each_pair's_order": {"agree": 1, "disagree": 0}, "mean_difference": -0.02, "mean_absolute_difference_as_percent_of_the_mean_size": 1.8, "mean_absolute_difference_in_changes_between_members_as_percent_of_their_mean_size": 100.0}, "CCSD(T) on a cluster against r²SCAN+rVV10": {"on_each_member's_sign": {"agree": 2, "disagree": 0}, "on_each_pair's_order": {"agree": 1, "disagree": 0}, "mean_difference": 0.12, "mean_absolute_difference_as_percent_of_the_mean_size": 7.1, "mean_absolute_difference_in_changes_between_members_as_percent_of_their_mean_size": 66.7}, "RPBE against r²SCAN+rVV10": {"on_each_member's_sign": {"agree": 2, "disagree": 0}, "on_each_pair's_order": {"agree": 1, "disagree": 0}, "mean_difference": 0.165, "mean_absolute_difference_as_percent_of_the_mean_size": 9.8, "mean_absolute_difference_in_changes_between_members_as_percent_of_their_mean_size": 516.7}}}, {"quantity": "the saddle's energy from the gas, in eV", "methods_and_checks": ["Plane-wave PAW DFT on slabs in the DFT code, with no zero-point terms. A learned potential proposed the structures, r²SCAN+rVV10 converged them, and any other method is a single point on those. Where 17 saddles from the same search were set against experiments, mostly for small molecules on silicon and metals, r²SCAN+rVV10's energy from the gas was off by 0.38 eV on average (70% of their mean size), and too low in 16. Against seven measured activation energies of eliminations from silanes, halodisilanes and germanes in the gas, r²SCAN+rVV10 with zero-point terms was off by 0.18 eV on average (8%), and missed our mark on the changes between like reactions (0.28 eV off, or about 100% of their mean size). On those molecules ωB97M-V (7%) and CCSD(T) (5%) met our marks. The highest step of one atom's removal didn't predict the measured activation energies of eight whole etches of Si and SiO₂, and missed our mark. Three of those, all by halogens or their atoms, had a stage for which no path to a stable product was found, and the other five were off by 0.8 eV on average (about 80%). RPBE has no dispersion term, so can put a state that dispersion binds, as it does a large adsorbed molecule, far too high. The methods' agreement is therefore also counted without it. A value “on a cluster” is a hybrid's on the slab, corrected to the named method on a cluster that is cut from it, and so isn't independent of that hybrid's."], "members": [{"member": "amorphous SiO₂ with 4.1 OH per nm²; site 2; (*O)₂Si(OH)₂; bond to *O (a back bond)", "note": "Its own record lists a doubt.", "r²SCAN+rVV10": 1.11, "CCSD(T) on a cluster": 1.32, "HSE06-D3(BJ)": 1.13, "rev-vdW-DF2": 1.06, "RPBE": 1.51, "ωB97M-V": 1.17}, {"member": "α-quartz SiO₂(0001) with 9.7 geminal silanols per nm²; site 1; (*O)₂Si(OH)₂; bond to *O (a back bond)", "r²SCAN+rVV10": 1.43, "CCSD(T) on a cluster": 1.6, "HSE06-D3(BJ)": 1.5, "rev-vdW-DF2": 1.5, "RPBE": 2.03, "ωB97M-V": 1.46}], "agreement": {"margin": 0.03, "all methods but CCSD(T) on a cluster and RPBE": {"on_each_member's_sign": {"agree": 2, "disagree": 0}, "on_each_pair's_order": {"agree": 1, "disagree": 0}}, "all methods": {"on_each_member's_sign": {"agree": 2, "disagree": 0}, "on_each_pair's_order": {"agree": 1, "disagree": 0}}, "HSE06-D3(BJ) against r²SCAN+rVV10": {"on_each_member's_sign": {"agree": 2, "disagree": 0}, "on_each_pair's_order": {"agree": 1, "disagree": 0}, "mean_difference": 0.045, "mean_absolute_difference_as_percent_of_the_mean_size": 3.5, "mean_absolute_difference_in_changes_between_members_as_percent_of_their_mean_size": 15.6}, "rev-vdW-DF2 against r²SCAN+rVV10": {"on_each_member's_sign": {"agree": 2, "disagree": 0}, "on_each_pair's_order": {"agree": 1, "disagree": 0}, "mean_difference": 0.01, "mean_absolute_difference_as_percent_of_the_mean_size": 4.7, "mean_absolute_difference_in_changes_between_members_as_percent_of_their_mean_size": 37.5}, "ωB97M-V against r²SCAN+rVV10": {"on_each_member's_sign": {"agree": 2, "disagree": 0}, "on_each_pair's_order": {"agree": 1, "disagree": 0}, "mean_difference": 0.045, "mean_absolute_difference_as_percent_of_the_mean_size": 3.5, "mean_absolute_difference_in_changes_between_members_as_percent_of_their_mean_size": 9.4}, "CCSD(T) on a cluster against r²SCAN+rVV10": {"on_each_member's_sign": {"agree": 2, "disagree": 0}, "on_each_pair's_order": {"agree": 1, "disagree": 0}, "mean_difference": 0.19, "mean_absolute_difference_as_percent_of_the_mean_size": 15.0, "mean_absolute_difference_in_changes_between_members_as_percent_of_their_mean_size": 12.5}, "RPBE against r²SCAN+rVV10": {"on_each_member's_sign": {"agree": 2, "disagree": 0}, "on_each_pair's_order": {"agree": 1, "disagree": 0}, "mean_difference": 0.5, "mean_absolute_difference_as_percent_of_the_mean_size": 39.4, "mean_absolute_difference_in_changes_between_members_as_percent_of_their_mean_size": 62.5}}}, {"quantity": "the adsorption energy, in eV", "methods_and_checks": ["Plane-wave PAW DFT on slabs in the DFT code, with no zero-point terms. A learned potential proposed the structures, r²SCAN+rVV10 converged them, and any other method is a single point on those. Where 17 saddles from the same search were set against experiments, mostly for small molecules on silicon and metals, r²SCAN+rVV10's energy from the gas was off by 0.38 eV on average (70% of their mean size), and too low in 16. Against seven measured activation energies of eliminations from silanes, halodisilanes and germanes in the gas, r²SCAN+rVV10 with zero-point terms was off by 0.18 eV on average (8%), and missed our mark on the changes between like reactions (0.28 eV off, or about 100% of their mean size). On those molecules ωB97M-V (7%) and CCSD(T) (5%) met our marks. The highest step of one atom's removal didn't predict the measured activation energies of eight whole etches of Si and SiO₂, and missed our mark. Three of those, all by halogens or their atoms, had a stage for which no path to a stable product was found, and the other five were off by 0.8 eV on average (about 80%). RPBE has no dispersion term, so can put a state that dispersion binds, as it does a large adsorbed molecule, far too high. The methods' agreement is therefore also counted without it. A value “on a cluster” is a hybrid's on the slab, corrected to the named method on a cluster that is cut from it, and so isn't independent of that hybrid's."], "members": [{"member": "amorphous SiO₂ with 4.1 OH per nm²; site 2; (*O)₂Si(OH)₂; bond to *O (a back bond)", "note": "Its own record lists a doubt.", "r²SCAN+rVV10": -0.53, "CCSD(T) on a cluster": -0.43, "HSE06-D3(BJ)": -0.55, "rev-vdW-DF2": -0.51, "RPBE": -0.15, "ωB97M-V": -0.44}, {"member": "α-quartz SiO₂(0001) with 9.7 geminal silanols per nm²; site 1; (*O)₂Si(OH)₂; bond to *O (a back bond)", "r²SCAN+rVV10": -0.29, "RPBE": 0.07, "ωB97M-V": -0.26}]}, {"quantity": "the reaction energy, in eV", "methods_and_checks": ["Plane-wave PAW DFT on slabs in the DFT code, with no zero-point terms. A learned potential proposed the structures, r²SCAN+rVV10 converged them, and any other method is a single point on those. Where 17 saddles from the same search were set against experiments, mostly for small molecules on silicon and metals, r²SCAN+rVV10's energy from the gas was off by 0.38 eV on average (70% of their mean size), and too low in 16. Against seven measured activation energies of eliminations from silanes, halodisilanes and germanes in the gas, r²SCAN+rVV10 with zero-point terms was off by 0.18 eV on average (8%), and missed our mark on the changes between like reactions (0.28 eV off, or about 100% of their mean size). On those molecules ωB97M-V (7%) and CCSD(T) (5%) met our marks. The highest step of one atom's removal didn't predict the measured activation energies of eight whole etches of Si and SiO₂, and missed our mark. Three of those, all by halogens or their atoms, had a stage for which no path to a stable product was found, and the other five were off by 0.8 eV on average (about 80%). RPBE has no dispersion term, so can put a state that dispersion binds, as it does a large adsorbed molecule, far too high. The methods' agreement is therefore also counted without it. A value “on a cluster” is a hybrid's on the slab, corrected to the named method on a cluster that is cut from it, and so isn't independent of that hybrid's."], "members": [{"member": "amorphous SiO₂ with 4.1 OH per nm²; site 2; (*O)₂Si(OH)₂; bond to *O (a back bond)", "note": "Its own record lists a doubt. It's to the lowest product found. The path's own is +0.05 eV in r²SCAN+rVV10. ", "r²SCAN+rVV10": -0.24, "CCSD(T) on a cluster": -0.13, "rev-vdW-DF2": -0.28, "ωB97M-V": -0.19}, {"member": "α-quartz SiO₂(0001) with 9.7 geminal silanols per nm²; site 1; (*O)₂Si(OH)₂; bond to *O (a back bond)", "note": "It's to the lowest product found, which is at another bond or site than the path. The path's own is +0.94 eV in r²SCAN+rVV10.", "r²SCAN+rVV10": 0.33, "CCSD(T) on a cluster": 0.45, "HSE06-D3(BJ)": 0.4, "rev-vdW-DF2": 0.42, "RPBE": 0.74, "ωB97M-V": 0.36}]}]}